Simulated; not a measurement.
{"formula": "AgNbTeO6", "space_group": "P-31c", "property": "Seebeck coefficient against doping and temperature", "of": {"carriers": "electrons"}, "method": {"name": "Boltzmann equation at a constant relaxation time, on HSE06's bands with spin–orbit coupling, as our own script fitted them to its levels and r²SCAN's", "program": "The DFT code and BoltzTraP2 26.3.1", "known_error": "In our tests on 16 doped crystals with gaps under 1 eV in r²SCAN, it missed 66 measured coefficients by 20 μV/K in the median, and nine in ten by under 70. Our checks add no k-points between the lines that a note describes, so a value can occasionally be off by several times what they show, above all where many bands cross near an edge, as in a supercell."}, "notes": ["Each mass is that of one parabolic band with as many electrons and the same conductivity or Seebeck coefficient.", "While one sign of carrier conducts, the coefficient depends on how the relaxation time changes with energy, and not on its length. The second set of values has scattering in proportion to the density of states, which in doped crystals missed measurements by more, nearly always falling short, and sometimes had the wrong sign.", "The highest power factor is sought among the dopings of 10¹⁷ to 10²¹ per cm³ that give the coefficient the carriers' own sign, and leave the Fermi level within 0.5 eV of the gap.", "Doping only moves the Fermi level in the static crystal's bands, which is crude at 10²¹ per cm³. Phonon drag and polarons are left out, and whether the crystal can be so doped or so heated isn't calculated.", "The remaining notes are on the crystal's structure and ground state.", "r²SCAN puts Cu's and Ag's filled d levels too high, so such a compound's gap is typically 0.8 to 1.5 eV too narrow, and can close."], "caution": "Some of these results are doubtful; see the notes after them.", "structure": {"cell": {"a": 5.298, "c": 10.131}, "sites": [["Ag", "2b", 0, 0, 0], ["Nb", "2c", "1/3", "2/3", 0.25], ["Te", "2d", "2/3", "1/3", 0.25], ["O", "12i", 0.0096, 0.3876, 0.6441]], "relaxed_in": "r²SCAN", "starting_structure": "a calculated one from the Alexandria database"}, "values": {"net_doping_per_cm3": [1e+18, 1e+19, 1e+20, 1e+21], "seebeck_coefficient_microvolt_per_K": {"300 K": [-515, -320, -149, -30], "600 K": [-612, -414, -223, -59], "900 K": [-658, -459, -264, -83]}, "seebeck_coefficient_with_scattering_by_density_of_states_microvolt_per_K": {"300 K": [-450, -256, -94, -21], "600 K": [-555, -358, -177, -42], "900 K": [-613, -415, -224, -59]}, "seebeck_coefficient_by_axis_microvolt_per_K": {"a": {"300 K": [-517, -322, -151, -30], "600 K": [-614, -416, -224, -59], "900 K": [-659, -461, -265, -83]}, "c": {"300 K": [-469, -272, null, null], "600 K": [null, null, null, null], "900 K": [null, null, null, null]}}, "conductivity_over_relaxation_time_1e18_per_ohm_m_s": {"300 K": [0.037, 0.37, 3.6, 29], "600 K": [0.034, 0.34, 3.4, 28], "900 K": [0.032, 0.32, 3.1, 27]}, "conductivity_over_relaxation_time_by_axis_1e18_per_ohm_m_s": {"a": {"300 K": [0.054, 0.53, 5.2, 43], "600 K": [0.05, 0.5, 5.0, 42], "900 K": [0.047, 0.47, 4.6, 40]}, "c": {"300 K": [0.0046, 0.044, null, null], "600 K": [null, null, null, null], "900 K": [null, null, null, null]}}, "undoped_seebeck_coefficient_microvolt_per_K": {"900 K": -761}, "undoped_seebeck_coefficient_with_scattering_by_density_of_states_microvolt_per_K": {"900 K": -1098}, "undoped_seebeck_coefficient_by_axis_microvolt_per_K": {"a": {"900 K": -951}, "c": {"900 K": 999}}, "undoped_conductivity_over_relaxation_time_1e18_per_ohm_m_s": {"900 K": 5.8e-05}, "undoped_conductivity_over_relaxation_time_by_axis_1e18_per_ohm_m_s": {"a": {"900 K": 7.9e-05}, "c": {"900 K": 1.7e-05}}, "undoped_carriers_of_each_sign_per_cm3": {"900 K": 1500000000000000.0}, "fermi_level_above_the_conduction_band_bottom_eV": {"300 K": [-0.09, -0.02, 0.06, 0.27], "600 K": [-0.23, -0.11, 0.02, 0.27], "900 K": [-0.4, -0.22, -0.03, 0.26]}, "conductivity_mass_in_electron_masses": {"300 K": [0.76, 0.76, 0.79, 0.97], "600 K": [0.82, 0.82, 0.84, 1.0], "900 K": [0.88, 0.88, 0.9, 1.1]}, "seebeck_mass_in_electron_masses": {"300 K": [1.2, 1.2, 1.3, 0.99], "600 K": [1.3, 1.3, 1.3, 0.99], "900 K": [1.2, 1.2, 1.2, 0.97]}, "highest_power_factor_over_relaxation_time_1e10_W_per_m_K2_s": {"300 K": 8.3, "600 K": 19, "900 K": 28}, "doping_at_that_power_factor_per_cm3": {"300 K": 2e+20, "600 K": 2e+20, "900 K": 3e+20}, "seebeck_coefficient_at_that_power_factor_microvolt_per_K": {"300 K": -120, "600 K": -158, "900 K": -170}, "gap_of_these_bands_eV": 1.99}, "ground_state": {"method": "r²SCAN", "program": "dft", "energy_above_hull_meV_per_atom": 37, "magnetic_order": "none"}, "notes_on_the_results": {"notes": ["The bands are r²SCAN's, corrected by a fit to HSE06's own levels at 38 k-points. Near the edges the fit misses a point that is left out of it by about 2 meV, on average.", "The bands have a gap of 1.99 eV, against a gap of 0.85 eV in r²SCAN with spin–orbit coupling.", "Within 0.3 eV of their bottom, the conduction bands have minima at Γ (one valley) and at A (one valley, 0.07 eV higher). Valleys with a barrier of under 15 meV between them count as one. Where two bands cross, the interpolation can make the crossing look like a valley.", "The sums count the calculated bands' states within 1.2 eV of the band edges, with BoltzTraP2's limit on the Fermi function's argument (fd._FD_XMAX) set to 60. For the second set, our script finds the mean squared velocity at each energy in bins of 0.005 meV, on up to eight randomly shifted k-meshes.", "BoltzTraP2 interpolated the bands from 223 k-points that symmetry leaves distinct, and misses further points near the edges by about 2 meV. The crystal's lattice planes lie up to 10.1 Å apart, so each k-point near a band edge was put on a line of 16 across the zone, at right angles to those planes. As a check, the sums were repeated with lines of half as many, and with a Fourier series that is smoother from one line to the next, each time with other random shifts. That changes the given tables of Seebeck coefficients and conductivities by 5% or less, with a coefficient's size taken as at least 86 μV/K and at most 500. Any that it changes by over 5%, or doesn't give, is null, as is an axis's coefficient wherever its conductivity is. So is any mass or power factor that rests on one, or itself changes by over 10%, or whose best doping isn't settled. The values along an axis are null wherever it conducts under 2% as well as the best, since the fit's errors of a few meV can exceed the bands' own dispersion along it.", "The undoped values hang on the gap, and the coefficient above all on the assumption that electrons and holes have the same relaxation time. At 900 K they hold only for a perfect crystal, since a real one's defects can outnumber so few carriers. At 300 and 600 K so few carriers cross the gap that they aren't given.", "The values without an axis are for grains of all orientations side by side. It can conduct under 5% as well along c as it does at best, so the coefficient there is of little use."]}, "run_times": {"this_property": ["r²SCAN+SOC single point with band energies, 4 runs (18 atoms, 75 k-points): from 21 s (bands at 8 k-points) to 60 s (bands at 83 k-points) on 16 vCPUs (Intel Xeon), summing to 2.3 min.", "Gaussian-process model of a hybrid's correction to the bands, 3 runs: 1 s each on 4 vCPUs (AMD EPYC), summing to 3 s.", "HSE06+SOC single point with band energies, 5 runs (18 atoms, 32 k-points, bands at 6 k-points, light settings): 80 s to 3.1 min each on 32 vCPUs, summing to 13 min.", "r²SCAN+SOC single point with band energies, 2 runs (18 atoms, 75 k-points, bands at 75 k-points): 62 to 84 s each on 16 vCPUs (Intel Xeon).", "BoltzTraP2, band interpolation and Boltzmann transport, 3 runs (18 atoms, 8 bands): from 7 s (115 irreducible k-points) to 14 s (223 irreducible k-points) on 4 vCPUs (AMD EPYC), summing to 33 s.", "BoltzTraP2, band interpolation and search for valleys (18 atoms, 8 bands, 79 irreducible k-points): 3 s on 4 vCPUs (AMD EPYC).", "Together these used 8.1 vCPU-hours."]}}